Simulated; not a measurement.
{"material": "amorphous Si₅₄N₄₆ at 2.725 g/cm³", "nominal_atomic_percent": {"N": 46.0, "Si": 54.0}, "how_its_cells_were_made": "Learned potentials (NEPs) cooled 6 melts of about 100 atoms (starting temperature 3600 to 4200 K) at 6.3 to 29 K/ps, at the stated density. Of several coolings of each, the amorphous one of lowest energy was annealed by the learned potential PET-MAD. The amorphous ones were 6 from NEP89. VASP, in r²SCAN+rVV10 without spin, then relaxed each glass's atoms at 0 K. Springs hindered gas molecules from forming while it was hot. The density is an input. So fast a quench leaves far more dangling bonds than a real film has, and the composition may really crystallise or unmix.", "cell": "Number 4 of 6. One cell's values scatter about the glass's.", "atoms_in_the_cell": {"N": 46, "Si": 54}, "structure": {"method": "A learned potential's quench, last relaxed in r²SCAN+rVV10 by our DFT code.", "cubic_cell_side_angstrom": 10.961, "positions_angstrom": {"N": [[4.75, 0.03, 5.16], [4.07, 5.46, 10.86], [10.36, 8.39, 7.88], [10.22, 10.88, 1.08], [0.75, 7.19, 10.01], [3.1, 3.28, 9.32], [3.55, 8.58, 4.35], [2.83, 7.21, 6.59], [0.69, 8.47, 5.34], [6.3, 4.4, 1.94], [6.3, 0.52, 2.99], [6.42, 8.89, 4.14], [5.3, 7.08, 2.27], [3.41, 7.65, 9.36], [3.67, 10.62, 2.57], [7.65, 0.12, 5.32], [3.79, 4.99, 2.67], [4.34, 5.37, 7.91], [4.17, 2.38, 3.07], [3.19, 4.76, 5.33], [1.23, 9.2, 2.7], [1.14, 4.5, 10.94], [6.01, 4.14, 4.56], [1.62, 3.64, 3.18], [9.94, 10.87, 6.87], [8.8, 8.68, 2.5], [6.22, 6.75, 9.62], [7.97, 6.43, 0.86], [5.28, 6.64, 5.3], [7.28, 4.11, 10.22], [9.51, 8.52, 10.7], [7.55, 6.43, 3.72], [7.6, 1.89, 1.03], [10.12, 2.48, 2.56], [10.77, 6.78, 1.63], [10.1, 10.5, 4.1], [3.09, 2.78, 0.68], [1.91, 10.93, 4.76], [1.54, 1.07, 1.89], [8.96, 6.2, 9.05], [2.29, 9.7, 0.12], [10.23, 5.98, 6.39], [2.34, 7.01, 1.12], [7.57, 4.97, 6.41], [1.76, 6.57, 3.81], [8.89, 8.44, 5.44]], "Si": [[9.23, 7.62, 1.21], [2.34, 10.68, 7.78], [3.83, 3.68, 7.87], [9.32, 10.39, 2.54], [6.28, 10.58, 4.45], [3.29, 10.78, 10.01], [7.98, 8.1, 3.97], [2.21, 7.7, 5.08], [9.73, 3.11, 8.27], [0.67, 9.83, 4.25], [6.82, 6.08, 2.14], [0.19, 2.98, 10.37], [5.08, 7.81, 3.98], [6.62, 3.3, 0.65], [10.81, 4.34, 5.77], [0.8, 6.11, 0.37], [2.19, 3.58, 6.2], [10.74, 10.11, 8.19], [4.69, 0.32, 6.9], [6.88, 3.36, 5.86], [9.02, 5.26, 7.46], [3.99, 6.22, 1.5], [3.46, 10.32, 4.26], [10.87, 3.62, 3.48], [2.51, 5.02, 3.78], [10.21, 1.69, 6.38], [10.1, 7.55, 9.34], [10.87, 1.55, 1.36], [4.56, 6.31, 9.39], [4.75, 1.88, 0.19], [7.87, 1.23, 2.64], [8.31, 1.78, 4.94], [5.08, 3.89, 3.14], [7.61, 5.83, 10.17], [3.32, 8.45, 7.76], [10.31, 7.73, 6.23], [2.89, 4.23, 10.71], [1.19, 7.49, 2.45], [4.83, 0.91, 2.29], [6.69, 5.66, 5.05], [9.55, 10.28, 10.5], [7.5, 0.81, 10.53], [5.71, 2.35, 7.54], [2.3, 1.92, 10.12], [5.49, 9.35, 7.79], [4.0, 5.98, 6.3], [9.09, 10.19, 5.54], [2.14, 10.38, 1.74], [2.21, 8.05, 10.52], [1.59, 1.24, 5.99], [7.52, 2.71, 9.09], [2.57, 2.46, 2.33], [5.6, 10.22, 10.24], [6.81, 8.42, 9.33]]}}, "density": {"method": "It's an input.", "g_per_cm3": 2.73}, "pressure": {"method": "The static pressure at that density, in r²SCAN+rVV10 by our DFT code.", "known_error": "It was within 1.5 GPa of VASP's in 19 films. It depends on the quench, and isn't a prediction of a deposited film's stress.", "gpa": -3.7}, "thermal_conductivity": {"method": "Calculated by the harmonic theory of Allen and Feldman, in r²SCAN+rVV10 without spin, by our plane-wave PAW DFT code. That relaxed the cell's atoms again at its volume, to 0.003 eV/Å, and found its force constants by perturbation theory, at 500 eV and the k-point (¼, ¼, ¼). They were interpolated to 4×4×4 wavevectors. The long-ranged forces of the Born charges are left out in this cell, where the filled and empty levels at that k-point, which may be a defect's, lie within 0.5 eV, and the levels there are smeared by 0.05 eV. A mode's diffusivity sums its couplings to the others by the heat flux, and we gave that sum's delta function a Gaussian's standard deviation of 1.5 meV, which is four spacings of the lower half of the modes. The modes have Bose–Einstein statistics, and the structure is frozen at every temperature. Anharmonicity, the long free paths of sound waves, any electrons' heat and a film's interfaces are left out.", "known_error": "It failed its check, and can read far too low. For 17 films of silicon nitride, silicon and carbon at room temperature, it gave a median 0.7 of the measured value, and 0.4 to 1.0 for eight in ten. It told them apart no better than one constant does. Hydrogenated silicon came out at a third of the measured value, and a bulk diamond-like carbon at under a tenth. Three carbon films read 0.8 to 1.5 at room temperature, and 0.4 to 0.9 at 100 K.", "cautions": ["Some of these results are doubtful; see the notes after them."], "at_300_k_w_per_m_k": 1.06, "along_x_y_and_z_at_300_k_w_per_m_k": [1.02, 1.12, 1.05], "by_temperature_w_per_m_k": {"100 K": 0.451, "150 K": 0.694, "200 K": 0.863, "250 K": 0.979, "300 K": 1.06, "400 K": 1.16, "500 K": 1.22, "600 K": 1.26}, "notes_on_the_results": {"cautions": ["In this cell, halving or doubling the Gaussian changes the value at 100 K by 14%."]}}, "run_times": ["r²SCAN+rVV10 relaxation, perturbation theory and Allen–Feldman sums in our DFT code (100 atoms): 381 s on 16 vCPUs (AMD EPYC)."]}